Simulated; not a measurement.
{"formula": "Rb2Li2SiO4", "space_group": "P-1", "property": "point defect", "of": {"defect": "Rb vacancy", "site": ["Rb", "2i", 0.025, 0.1521, 0.2651]}, "method": {"name": "r²SCAN supercell at one k-point, searched from several starting structures in PBEsol, corrected for its size, and set against HSE06's band edges", "program": "VASP 6.6.1, with our DFT code for the band edges and the permittivity, and pydefect 0.10.1 for the correction", "known_error": "This sort of defect wasn't checked systematically, but donors' levels deeper than 0.1 eV were 0.4 eV from measured ones on average, and anion vacancies' 0.6 eV, and localised holes were up to 0.8 eV too deep; formation energies were 0.5 eV off for Schottky and Frenkel pairs, nearly all in halides, and a like calculation of neutral oxygen vacancies was 0.8 eV off."}, "notes": ["The remaining notes are on the crystal's structure and ground state.", "The gap in r²SCAN is typically 20 to 30% too narrow, by our tests."], "caution": "Some of these results are doubtful; see the notes after them.", "values": {"host_band_gap_eV": 5.73, "stable_charges": [0, -1], "further_charges_may_be_stable": true, "transition_levels": [{"charges": "0/-1", "above_valence_band_eV": 1.46, "below_conduction_band_eV": 4.27, "kind": "hole localised at the defect"}], "formation_energy_with_fermi_level_at_valence_band_top_eV": {"0": 1.02, "-1": 2.48}, "formation_energy_with_fermi_level_in_mid_gap_eV": -0.38, "growth_for_these_energies": {"favours_the_defect": "most", "chemical_potentials_from_elements_at_0_K_eV": {"Rb": -2.0}, "in_equilibrium_with": ["O₂ gas at 1000 K and 1 bar", "solid RbLi₇Si₂O₈ from the Materials Project", "solid Rb₂SiO₃ from the Materials Project"]}, "opposite_growth": {"chemical_potentials_from_elements_at_0_K_eV": {"Rb": 0.0}, "in_equilibrium_with": ["elemental Rb"], "adds_to_formation_energy_eV": 2.0}, "unpaired_electrons": {"0": 1, "-1": 0}, "capture_of_a_carrier": {"charge_before": 0, "captures": "electron", "zero_phonon_line_eV": 4.27, "relaxation_energy_eV": 1.3, "mean_phonon_energy_meV": 67, "huang_rhys_factor": 19.4, "classical_barrier_to_nonradiative_capture_eV": 1.68, "emission_peak_if_radiative_eV": 2.96, "emission_width_at_300_K_eV": 0.75}}, "structure": {"cell": {"a": 5.458, "b": 5.634, "c": 8.672, "alpha": 83.65, "beta": 74.92, "gamma": 85.94}, "sites": [["Rb", "2i", 0.025, 0.1521, 0.2651], ["Rb", "2i", 0.2911, 0.7256, 0.0205], ["Li", "2i", 0.1971, 0.593, 0.4197], ["Li", "2i", 0.4287, 0.1857, 0.4387], ["Si", "2i", 0.3535, 0.3137, 0.72], ["O", "2i", 0.1398, 0.3581, 0.6128], ["O", "2i", 0.2298, 0.2057, 0.9023], ["O", "2i", 0.4196, 0.8663, 0.3807], ["O", "2i", 0.4994, 0.5598, 0.7191]], "relaxed_in": "r²SCAN", "starting_structure": "a calculated one from the Materials Project"}, "ground_state": {"method": "r²SCAN", "program": "our DFT code", "energy_above_hull_meV_per_atom": 0, "magnetic_order": "none"}, "notes_on_the_results": {"notes": ["Charges from +1 to −1 were calculated, in a supercell of 72 atoms whose images lie 10.3 Å apart. There, at one mean-value k-point, away from Γ, VASP relaxed ten defect structures with PBEsol, and then, with r²SCAN, the best at each charge that the defect held. A relaxation stops, often at its first step in the second functional, once it is predicted to gain under 4 meV more in the first or 8 meV in the second, and that gain is counted. One that runs out of steps may have up to 50 meV left. The size correction (after Kumagai and Oba) uses a static permittivity of 7.0 to 9.9 by axis. Of two sites it is on the one that is lowest at a charge of −1, by 0.09 eV in PBEsol. Its other charges were started only there, and on another site its levels may differ.", "Aligned by the mean electrostatic potential, HSE06's valence-band top lies 0.81 eV below r²SCAN's, and its conduction-band bottom 0.14 eV above r²SCAN's, whose gap is 4.78 eV with the supercell's settings. Unless it is said below, a deep level stays put while those edges move, so its depth changes by that edge's shift.", "At the level (0/−1) the hole is localised on a pair of O that were 2.63 Å apart. Its energy is taken from the orbital that it empties, in the distorted cell with that orbital filled, since r²SCAN would spread it out, and moves with the valence-band top from r²SCAN to HSE06. It isn't known whether the defect can turn positive, since no starting structure put a second hole into the first one's distortion.", "At a charge of −1, its 8 nearest O (at first 2.92 to 3.38 Å away) move about 0.1 Å outwards, its 6 nearest Li (at first 3.00 to 3.55 Å away) move about 0.1 Å inwards, its 2 nearest Rb (at first 3.37 Å away) move about 0.3 Å inwards, and its 2 nearest Si (at first 3.42 to 3.52 Å away) move about 0.05 Å outwards. At a charge of 0 the defect has the localised hole. It is shared by two O, which close from 2.63 to 2.37 Å and hold 53% and 35% of its orbital.", "At a charge of 0 the defect can capture an electron from the conduction-band bottom, which frees 4.27 eV. The atoms then move, by 3.5 amu^½ Å in mass-weighted distance, and give 1.30 eV to phonons, so the emission peaks at 2.96 eV. Of that relaxation, 0.46 eV is the correction for the cell's size, mostly for the ions' polarisation beyond it. The motion and its forces are only those within the cell. By the forces that set off that motion, the phonons' mean energy is 67 meV, and so the Huang–Rhys factor is 19. That makes the band 0.70 eV wide at half its height in the cold, and 0.75 eV at 300 K. The two states' parabolas cross 1.7 eV up, which is the classical barrier to capture without light. Any error in HSE06's gap passes into these energies. Stiff modes rule the phonons' mean energy, so the Huang–Rhys factor is a lower bound. In our tests in GaN, this method's emission peaks were 0.15 to 0.9 eV too low.", "By this method a hole also traps itself in the perfect crystal, by 0.89 eV, so no more than the rest of its depth binds it to the defect.", "O₂ is taken as no richer than at 1000 K and 1 bar, and all else is at 0 K. With the Fermi level less than 3.25 eV below the conduction-band bottom its energy is below zero, so it would form until it had pushed the Fermi level back.", "HSE06 often makes so wide a gap too narrow, by a few tenths of an eV or, in the widest, by over 2 eV, so levels may lie further from one edge or both than is given, and one just inside the true gap may be missed. The edges' error also passes into the formation energies of charged states, and of those with a shallow or localised carrier."]}, "run_times": {"this_property": ["Our DFT code, r²SCAN single point (18 atoms, 36 k-points): 9 s on 4 vCPUs (Intel Xeon).", "Our DFT code, HSE06 single point with band energies (18 atoms, 24 k-points, bands at 1 k-point): 49 s on 16 vCPUs (AMD EPYC).", "Our DFT code, r²SCAN single point with band energies (18 atoms, 84 k-points, bands at 4 k-points): 8 s on 16 vCPUs (Intel Xeon).", "Our DFT code, r²SCAN DFPT Γ-point phonons, permittivity and Born charges with their ground state (18 atoms, 36 k-points, further k-points of its own for the field's response): 1.7 min on 4 vCPUs (Intel Xeon 6975P-C).", "pydefect, finite-size charge corrections, 18 runs: 2 to 3 s each on 4 vCPUs, summing to 40 s.", "Its runs, timed or not, include those on the perfect crystal, and any on an element, but not those behind its hull of competing phases."]}}